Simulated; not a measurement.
{"formula": "Mg2Pd3Ga9", "space_group": "C2/c", "property": "orbital make-up of the electronic states", "method": {"name": "r²SCAN, with Löwdin's projections of the states", "program": "our DFT code", "known_error": "In our tests on 61 crystals, our DFT code and VASP agreed within 0.05 eV on a centre and 1 point on a share nine times in ten, but another choice of orbitals often changes a share by 10 to 60% of itself, and typically moves a centre by 0.1 eV, or by 0.3 for an early metal's d and 0.7 for a metal's p."}, "notes": ["Our DFT code projects the states on free atoms' orbitals, made orthogonal by Löwdin's method, and our own script averages over energy, so counts and shares are approximate.", "A shell's centre is the mean energy of the middle 80% of its filled states, over all its element's atoms, and its marks are the means around their 10% and 90% points. Its count includes its share of the bonds, so a formally empty shell has one too.", "Energies are from the Fermi level, and states are counted down to −12 eV, or −17 for Ga 4s and Ga 4p. A shell may have gaps between its marks, so its centre is a mean and needn't be a level. Weight in a distant band can pull a mark far out, and the centre too.", "Densities of states are of both spins, and are converged to about 5%, except beside narrow peaks and in dips. Those at the Fermi level are averaged over about 0.1 eV, so beside a steep edge they take in its tail.", "The rest of the states lies in shells that aren't named, such as most elements' outer s, or in no orbital, as between the atoms. Most metals' empty p shells aren't projected on, so their neighbours' counts and shares take in part of that weight."], "values": {"filled_shells": {"Pd 4d": {"electrons_per_atom": 9.3, "centre_eV": -4.02, "lower_mark_eV": -5.7, "upper_mark_eV": -2.5}, "Ga 4s": {"electrons_per_atom": 1.2, "centre_eV": -6.36, "lower_mark_eV": -9.9, "upper_mark_eV": -1.4}, "Ga 4p": {"electrons_per_atom": 2.2, "centre_eV": -3.89, "lower_mark_eV": -8.5, "upper_mark_eV": -0.8}}, "states_at_the_fermi_level_per_eV_per_atom": 0.29, "mean_states_per_eV_per_atom_in_ranges_from_the_fermi_level": {"−1.5 to 0 eV": 0.32, "−0.3 to 0 eV": 0.3, "0 to 0.3 eV": 0.29, "0 to 1.5 eV": 0.31}, "shares_at_the_fermi_level_percent": {"Ga 4p": 57, "Ga 4s": 21, "Pd 4d": 12, "the rest": 10}, "states_at_the_fermi_level_per_eV_per_atom_of_its_element": {"Pd 4d": 0.16, "Ga 4s": 0.092, "Ga 4p": 0.26}}, "structure": {"cell": {"a": 13.096, "b": 7.066, "c": 11.354, "beta": 115.43}, "sites": [["Mg", "8f", 0.1933, 0.0514, 0.2493], ["Pd", "4c", 0.25, 0.25, 0], ["Pd", "8f", 0.1129, 0.2507, 0.5619], ["Ga", "4e", 0, 0.2553, 0.25], ["Ga", "8f", 0.0573, 0.0592, 0.9238], ["Ga", "8f", 0.0923, 0.3866, 0.0719], ["Ga", "8f", 0.1001, 0.3249, 0.7679], ["Ga", "8f", 0.2033, 0.396, 0.4206]], "relaxed_in": "r²SCAN", "starting_structure": "a calculated one from the Alexandria database"}, "ground_state": {"method": "r²SCAN", "program": "our DFT code", "energy_above_hull_meV_per_atom": 46, "magnetic_order": "none"}, "notes_on_the_results": {"notes": ["Within 1.5 eV of the Fermi level the density of states, per eV and atom and averaged over about 0.1 eV, is highest (0.41) at −1.30 eV. Within 1.5 eV of the Fermi level it is lowest (0.26) at −0.40 eV."]}, "run_times": {"this_property": ["Our DFT code, r²SCAN single point with density of states (28 atoms, 6×6×6 k-mesh, 11×11×11 k-mesh for the density of states): 26 min on 16 vCPUs (Intel Xeon)."]}}